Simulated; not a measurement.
{"formula": "KAlPH", "space_group": "P6_3mc", "property": "refractive index and optical absorption", "method": {"name": "r²SCAN by independent particles, moved to HSE06's gap, without excitons, local fields, phonons or spin–orbit coupling", "program": "dft", "known_error": "In our tests on 54 crystals with direct gaps over 1.2 eV, it missed the refractive index measured below the gap by 3% on average, while Abbe numbers were about a quarter too high, and absorption near the edge was often only half the measured."}, "notes": ["The onsets share the error of HSE06's gap. In our tests on 150 semiconductors to which it gave 1 to 4 eV, HSE06 missed the measured gap by 0.3 eV on average, and was up to about 1 eV too narrow in ionic ones.", "The remaining notes are on the crystal's structure and ground state.", "The gap in r²SCAN is typically 20 to 30% too narrow, by our tests."], "structure": {"cell": {"a": 3.94, "c": 12.064}, "sites": [["K", "2b", "1/3", "2/3", 0], ["Al", "2a", 0, 0, 0.2409], ["P", "2b", "1/3", "2/3", 0.3012], ["H", "2a", 0, 0, 0.1032]], "relaxed_in": "r²SCAN", "starting_structure": "a guess, made by putting other elements into another crystal's structure, and relaxing or resizing it with learned potentials"}, "values": {"refractive_index_at_long_wavelengths": 2.21, "electronic_permittivity": 4.89, "refractive_index_at_589_nm": 2.33, "refractive_index_at_589_nm_by_polarisation": {"across c": 2.43, "along c": 2.14}, "birefringence_at_long_wavelengths": 0.231, "birefringence_at_589_nm": 0.29, "abbe_number": 13, "onset_of_direct_absorption_at_1_per_μm_eV": 3.7, "onset_above_band_gap_eV": 0.6, "onset_of_direct_absorption_at_10_per_μm_eV": 4.25, "direct_absorption_at_589_nm_per_μm": 0, "efficiency_of_an_ideal_solar_cell_0.5_μm_thick_by_direct_absorption_percent": 0.4}, "ground_state": {"method": "r²SCAN", "program": "dft", "energy_above_hull_meV_per_atom": 0, "magnetic_order": "none"}, "notes_on_the_results": {"notes": ["Every transition is moved up by 0.52 eV, which makes the least direct gap 3.68 eV, as in HSE06. The band gap in HSE06 is 3.11 eV, and without phonons nothing is absorbed between the two.", "The transition across r²SCAN's least direct gap, at M, is weak: its Kane energy 2|p|²/m is 0.74 eV, as a mean over polarisations (1.1 across c and 0.00 along c). The first transition at that point whose mean Kane energy is 1 eV or more lies 0.63 eV higher.", "Some polarisation reaches 1 per μm at 3.69 eV, and at 3.98 eV all of them do, a spread of 0.29 eV. By axis, it is first reached at 3.69 eV across c and 3.98 eV along c.", "Up to 11 eV, the mean ε₂, smoothed by 0.1 eV, has peaks of 13 at 5.0 eV, 9.2 at 5.7 eV, 8.3 at 7.5 eV and 3.9 at 8.6 eV.", "Sunlight (AM1.5G) offers 1.3 mA/cm² above the band gap of 3.11 eV, of which a film 500 nm thick on a mirror, with no reflection at its front, absorbs 0.2 by direct transitions. With only the radiative loss of a perfect absorber with that gap, a film's efficiency would be 0.4%. With so indirect a gap a real film also absorbs with a phonon's help, as silicon does, and could be far more efficient."]}, "run_times": {"this_property": ["HSE06 single point (8 atoms, 72 k-points): 10 s on 16 vCPUs (Intel Xeon).", "r²SCAN single point with independent-particle optics (8 atoms, 147 k-points, 50 bands, k·p interpolation between the k-points): 26 s on 4 vCPUs (Intel Xeon).", "r²SCAN single point with independent-particle optics (8 atoms, 147 k-points, 1 k-point for the optics, 16 empty bands): 10 s on 4 vCPUs (Intel Xeon).", "Together these used 5.1 vCPU-minutes."]}}